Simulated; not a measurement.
{"formula": "LiY4Ru3", "space_group": "P4/mmm", "property": "Mössbauer parameters", "of": {"nucleus": "99Ru"}, "method": {"name": "r²SCAN", "program": "dft", "known_error": "In our tests its isomer shifts missed 11 measured ones by 0.06 mm/s on average, of a range of 1.9."}, "notes": ["The parameters are for atoms at rest. Velocities are for the γ ray of 89.4 keV. The coupling is eQVzz, for the excited level's tabulated quadrupole moment Q of +231 mb (Stone, IAEA, INDC(NDS)-0833, 2021). A site's number counts its element's sites in the structure's order.", "The isomer shift is against Ru metal, from the density at the nucleus by a straight line that is fitted to the measured shifts of 11 sites. Four of those are complex ions, which we calculated in salts of our own choice. We haven't compared this nucleus's calculated couplings with measured ones."], "values": {"sites": {"Ru1": {"isomer_shift_mm_per_s": -0.05, "quadrupole_coupling_mm_per_s": 0.24, "Vzz_1e21_V_per_m2": 3.14, "asymmetry": 0, "Vzz_axis": "along c"}, "Ru2": {"isomer_shift_mm_per_s": -0.04, "quadrupole_coupling_mm_per_s": -0.33, "Vzz_1e21_V_per_m2": -4.31, "asymmetry": 0, "Vzz_axis": "along c"}, "Ru3": {"isomer_shift_mm_per_s": -0.2, "quadrupole_coupling_mm_per_s": -0.06, "Vzz_1e21_V_per_m2": -0.83, "asymmetry": 0, "Vzz_axis": "along c"}}, "mean_isomer_shift_mm_per_s": -0.1}, "structure": {"cell": {"a": 4.838, "c": 6.936}, "sites": [["Li", "1a", 0, 0, 0], ["Y", "4i", 0, 0.5, 0.261], ["Ru", "1b", 0, 0, 0.5], ["Ru", "1c", 0.5, 0.5, 0], ["Ru", "1d", 0.5, 0.5, 0.5]], "relaxed_in": "r²SCAN", "starting_structure": "a calculated one from the Alexandria database"}, "ground_state": {"method": "r²SCAN", "program": "dft", "energy_above_hull_meV_per_atom": 0, "magnetic_order": "none"}, "notes_on_the_results": {"notes": ["At Ru1, a coarser mesh of k-points changes the quadrupole coupling by 0.02 mm/s.", "By Löwdin's projections, Ru1's d orbitals hold 7.57 electrons, and dxy + dx²−y² − (dxz + dyz)/2 − dz² is −0.07, with z along the axis of Vzz; Ru2's d orbitals hold 7.68 electrons, and dxy + dx²−y² − (dxz + dyz)/2 − dz² is +0.09, with z along the axis of Vzz; Ru3's d orbitals hold 7.52 electrons, and dxy + dx²−y² − (dxz + dyz)/2 − dz² is −0.05, with z along the axis of Vzz. These counts move charge from anions to cations, so they compare only between sites with like neighbours, and to about 0.03 electron. A positive imbalance makes Vzz more positive, but uneven p orbitals, which aren't counted, often outweigh it."]}, "run_times": {"this_property": ["r²SCAN single point with electric field gradients (8 atoms, 2,304 k-points): 12 s on 16 vCPUs (Intel Xeon).", "r²SCAN single point with electric field gradients (8 atoms, 1,210 k-points): 27 s on 4 vCPUs (Intel Xeon).", "r²SCAN single point (8 atoms, 500 k-points): 13 s on 4 vCPUs (Intel Xeon).", "Together these used 5.9 vCPU-minutes."]}}